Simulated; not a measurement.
{"step": "AlHCl* → AlCl* + H*", "face": "Al₃Ti(110)", "about": "Part of a network of reactions for the thermal atomic layer deposition of Al3Ti on itself. The slab was cut from the crystal at rev-vdW-DF2's lattice (a = 3.833, c = 8.610 Å), and is 8.1 Å thick, with its lowest 57% of atoms held and Al outermost. In rev-vdW-DF2 it had the lowest surface energy of 23 endings of 9 low-index faces that aren't polar, each in its smallest cell, at chemical potentials midway between those of the film's equilibria with its two neighbouring solids. In rev-vdW-DF2's tests of this slab with Cl, CO and an adatom, a finer k-mesh than the energies' moved an energy of adsorption by up to 0.03 eV (1.9%), a wider cell (where the site was the same) by 0.007 eV (0.5%), and more held layers by 0.07 eV (4.5%), where the percentages are of those energies' mean size.", "method": "Plane-wave PAW DFT in our DFT code. rev-vdW-DF2 made the structures and vibrations, from starts that learned potentials proposed, and r²SCAN+rVV10, optB88-vdW and RPBE are single points on those structures. optB88-vdW is close kin to rev-vdW-DF2, so their agreement shows little, and RPBE has no dispersion, so it binds large fragments too weakly. A star marks what is adsorbed. Each fragment is alone in its cell on a clean face, where a film that grows is crowded and rough. Energies are electronic, with no zero-point energy unless they say so. The slab is Al66Ti18, with its lowest 48 atoms held, in a cell of 1.40 nm² by 25 Å, with a dipole correction. Its k-mesh is 2×2 shifted for structures and 3×3 shifted for energies, which are extrapolated from a Gaussian smearing of 0.2 eV. Each energy had a search for lower electronic states. rev-vdW-DF2's also tested for a magnet, and the other methods have spin only where it found one. Wavenumbers are with the slab held still, so by the reduced mass the stretch of a bond to one of its atoms is too low, by up to about half where that atom is much the lighter. Reactants and products are each at their lowest found, and apart, from runs that aren't among those timed here. Atoms count as bonded within 1.22 times the sum of their covalent radii plus 0.1 Å, and hollows of different stacking aren't told apart.", "search": "The learned potential PET-MAD began 18 scans and 40 guesses with the bonds half made, and refined the lowest, which it also tried at 24 other places. Another learned potential climbed from 32 copies of the lowest tops. DFT tried 2 of the lowest paths, and a lower one may exist. Moves between sites and conformers are taken to be faster than the step. One calculator jumped between all these structures, which is the likely cause of any warning on its trajectory's energy.", "known_errors": ["Against 15 barriers of small molecules on Ru, Rh, Ir and NiAl, derived from measurements (three are those of functionals that match molecular beams, one of them RPBE), the mean absolute error was 0.41 eV (46% of the mean size) in rev-vdW-DF2, 0.50 (55%) in r²SCAN+rVV10, 0.35 (39%) in optB88-vdW and 0.16 (18%) in RPBE. On average rev-vdW-DF2 put the 7 from the gas 0.56 eV (77%) too low, the 5 splittings on the surface 0.29 eV (31%) too low and the 3 recombinations 0.28 eV (22%) too high. In rev-vdW-DF2, 29 differences between them of over 0.2 eV (0.87 on average) were 58% off, and 86% had the right sign. So rev-vdW-DF2 missed our pass mark (0.2 eV and 25%, with differences under 50% off and 85% right in sign). RPBE met it. Trends between faces are barely tested. No measured case had a halogen, a precursor or a large ligand, or was on Mo or a silicide.", "In all 26 whole reactions that were checked against tabulated enthalpies (of metal halides, carbonyls and RuO₄), all four methods put the way from the gaseous precursor to the film too far uphill, by a mean 1.6 to 1.9 eV a molecule (47% to 57% of the mean size). Their spread doesn't show this error, and how it's shared among the steps is unknown.", "A random 162 steps were searched again on PET-MAD alone, about three times as hard and from another seed. In rev-vdW-DF2 its top was over 0.1 eV lower (about 14% of a typical barrier) in 24, and that much higher in 11. Only 10 of the lower ones were converged saddles that lead to the products, and those were at most 0.5 eV lower.", "As a test of the program alone, VASP made r²SCAN+rVV10 single points on the same structures for 1099 steps of smaller fragments without spin. Its barriers differed from our DFT code's by a mean 0.004 eV (0.6% of their mean size), and by at most 0.03."], "outcome": "The top is a saddle that was converged on DFT's forces, with a negative curvature along its mode. DFT relaxations from its two sides gave the structures before and after it. Those could stop at 0.05 eV/Å, so either may be a shelf and no true minimum.", "top_above_the_reactants_eV": {"rev-vdW-DF2": 0.35, "r²SCAN+rVV10": 0.4, "optB88-vdW": 0.37, "RPBE": 0.35, "range": "0.05 eV, 14% of their mean size (0.05 eV without RPBE)"}, "reaction_energy_eV": {"rev-vdW-DF2": 0.05, "r²SCAN+rVV10": 0.07, "optB88-vdW": 0.09, "RPBE": 0.12, "range": "0.07 eV, of values near zero (0.04 eV without RPBE)", "signs": "agree"}, "rates": {"about": "By transition-state theory, at kT/h over the highest in free energy of the top and the two sides, with no tunnelling, diffusion or count of equivalent paths. Where two fragments meet, a constant is per site, and is to be multiplied by both coverages. The adsorbate's atoms vibrate harmonically on a rigid slab, with imaginary modes and those under 50 cm⁻¹ raised to that, which understates the entropy of what is loosely bound.", "°C": [200, 300, 400], "forward": {"rev-vdW-DF2_zero_point_change_to_the_top_eV": -0.06, "rev-vdW-DF2_prefactor_over_the_top_at_300_°C_per_s": "1.4e+13", "log10_rate_constant_per_s": {"rev-vdW-DF2": [10.0, 10.6, 11.0], "r²SCAN+rVV10": [9.5, 10.2, 10.7], "optB88-vdW": [9.8, 10.4, 10.9], "RPBE": [10.0, 10.6, 11.0], "range": [0.5, 0.4, 0.3], "range_without_RPBE": [0.5, 0.4, 0.3]}}, "backward": {"rev-vdW-DF2_zero_point_change_to_the_top_eV": -0.05, "rev-vdW-DF2_prefactor_over_the_top_at_300_°C_per_s": "9.7e+12", "log10_rate_constant_per_s": {"rev-vdW-DF2": [10.3, 10.8, 11.2], "r²SCAN+rVV10": [9.9, 10.5, 10.9], "optB88-vdW": [10.5, 11.0, 11.4], "RPBE": [11.0, 11.4, 11.7], "range": [1.1, 0.9, 0.8], "range_without_RPBE": [0.6, 0.5, 0.5]}}}, "in_rev-vdW-DF2": {"apart": {"AlHCl*": "Al to 4 Al and 1 Ti; H to 1 Al", "AlCl*": "Al to 4 Al and 1 Ti", "H*": "H to 2 Al and 1 Ti"}, "along_the_path": {"before": {"eV_against_the_top_on_the_structures_mesh": -0.36, "parting_Al1–H3_Å": 1.81, "bonded": "Al to 4 Al and 1 Ti; H to 1 Al"}, "top": {"eV_against_the_top_on_the_structures_mesh": 0.0, "parting_Al1–H3_Å": 2.5, "bonded": "Al to 4 Al and 1 Ti; H to 1 Al"}, "after": {"eV_against_the_top_on_the_structures_mesh": -0.07, "parting_Al1–H3_Å": 2.81, "bonded": "Al to 4 Al and 1 Ti; H to 2 Al"}}, "at_the_top": {"bonds_to_the_slab_Å": {"Al1–Ti(s)": [2.52], "Al1–Al(s)": [2.84, 2.86, 2.93, 2.95], "H3–Al(s)": [1.7]}, "own_bonds_Å": {"Al1–Cl2": 2.12}, "bader_charge_e": -0.97, "bader_charges_e": {"Al1": 0.61, "Cl2": -0.81, "H3": -0.77}, "work_function_eV": {"clean": 4.3, "with_it": 4.64}, "d_band_centre_of_the_bonded_atoms_when_clean_eV": 1.23, "largest_move_of_a_slab_atom_Å": 0.2, "wavenumbers_cm-1": "357i 30 57 124 157 173 482 531 1396", "structure_Å": "Al1 0.00 0.00 1.23; Cl2 -0.05 0.21 3.34; H3 0.35 -2.47 1.45; Ti(s) -0.04 0.07 -1.29; Al(s) 1.37 2.27 -0.03; Al(s) -1.38 -2.16 0.01; Al(s) -1.42 2.26 -0.04; Al(s) 1.39 -2.24 0.13"}}, "run_times": ["a search for a fragment's poses with the learned potential PET-MAD (87 atoms): 127 s on 16 vCPUs (AMD EPYC).", "a search for a step's saddles with the learned potential PET-MAD (87 atoms): 476 s on 16 vCPUs (AMD EPYC).", "rev-vdW-DF2 search for a saddle and its ends in our DFT code, with the learned potential PET-MAD choosing the steps (87 atoms): 644 s on 16 vCPUs (Intel Xeon).", "rev-vdW-DF2 relaxation of a slab in our DFT code (84 atoms): 22 s on 16 vCPUs (AMD EPYC).", "rev-vdW-DF2 single point on a slab in our DFT code, with a search for lower electronic states, 3 runs (84 to 87 atoms): 16 to 274 s each on 16 vCPUs (AMD EPYC, Intel Xeon).", "r²SCAN+rVV10 single point on a slab in our DFT code, with a search for lower electronic states, 2 runs (84 to 87 atoms): 82 to 87 s each on 16 vCPUs (AMD EPYC).", "optB88-vdW single point on a slab in our DFT code, with a search for lower electronic states, 2 runs (84 to 87 atoms): 23 to 32 s each on 16 vCPUs (AMD EPYC).", "RPBE single point on a slab in our DFT code, with a search for lower electronic states, 2 runs (84 to 87 atoms): 21 to 42 s each on 16 vCPUs (AMD EPYC, Intel Xeon).", "searches for saddles and their ends with a learned potential, and not DFT (87 atoms): 26 s on one shared H100.", "rev-vdW-DF2 force constants of an adsorbate by finite differences in our DFT code (87 atoms): 228 s on 16 vCPUs (AMD EPYC)."]}